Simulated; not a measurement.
{"formula": "RhPtSb4", "space_group": "P2_1/c", "property": "Bader charges", "method": {"name": "r²SCAN, with Bader's analysis of the density", "program": "our DFT code", "known_error": "In our tests on over 100 crystals, our DFT code's and VASP's mean charges of an element differed by 0.01 e in the median, and by about 0.3 e at most, in perchlorates, where our DFT code's match a calculation with all the electrons."}, "notes": ["Sites are numbered by element in the order of the structure's list, and are given only where an element's atoms differ by 0.05 e or more.", "A Bader charge is not an oxidation state: in a salt it's usually smaller, and in an alloy it also counts how the atoms share the space.", "Our own script averages the atoms' charges, and gives any maximum of the density on a bond between two like atoms of a non-metal or metalloid to those atoms.", "Electrons between the atoms, as in an electride, count as an atom's unless the density has a maximum there.", "The values leave out spin–orbit coupling."], "values": {"mean_charges_e": {"Rh": -0.61, "Pt": -0.89, "Sb": 0.38}, "charges_of_unlike_sites_e": {"Sb1": 0.35, "Sb2": 0.4}, "mean_basin_volumes_Å3": {"Rh": 19.6, "Pt": 22.9, "Sb": 23.2}}, "structure": {"cell": {"a": 6.472, "b": 6.468, "c": 6.466, "beta": 90.14}, "sites": [["Rh", "2a", 0, 0, 0], ["Pt", "2d", 0.5, 0, 0.5], ["Sb", "4e", 0.1212, 0.1297, 0.3715], ["Sb", "4e", 0.369, 0.6226, 0.376]], "relaxed_in": "r²SCAN", "starting_structure": "a calculated one from the Alexandria database"}, "ground_state": {"method": "r²SCAN", "program": "our DFT code", "energy_above_hull_meV_per_atom": 59, "magnetic_order": "none"}, "run_times": {"this_property": ["Our DFT code, r²SCAN single point with Bader charges (12 atoms, 320 k-points): 11 s on 16 vCPUs (AMD EPYC)."]}}